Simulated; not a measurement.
{"formula": "AgHf(BO3)2", "space_group": "C2/c", "property": "magnetic ground state among collinear orders", "method": {"name": "r²SCAN", "program": "dft", "known_error": "On insulators without a U in our tests, it told rightly whether a magnet has a net moment or is an antiferromagnet in 124 of 135, missed measured ordered moments by 0.4 μB on average, and gave an order to 9 of 22 that really have none. Its competing phases and elements may have used any of our builds. Put on one zero, their energies agreed within 0.13 meV per atom in nine of ten, but about one magnetic run in fifty ended in another state."}, "notes": ["The moments are spins alone, and a site's is that within a sphere whose radius is about 0.4 of its atom's shortest bond.", "A label such as O2 counts that element's sites, in the structure's order.", "The values with spin–orbit coupling rest on a further run, with no atom moved and the spins started along c. All the others leave it out."], "caution": "Some of these results are doubtful; see the notes after them.", "structure": {"cell": {"a": 7.279, "b": 9.804, "c": 6.509, "beta": 109.4}, "sites": [["Ag", "4e", 0, 0.0906, 0.25], ["Hf", "4e", 0, 0.5672, 0.25], ["B", "8f", 0.2429, 0.3395, 0.254], ["O", "8f", 0.0877, 0.3974, 0.0915], ["O", "8f", 0.1767, 0.0672, 0.5843], ["O", "8f", 0.2082, 0.2927, 0.7563]], "relaxed_in": "r²SCAN", "starting_structure": "a calculated one from the Alexandria database"}, "values": {"magnetic_order": "antiferromagnetic", "kind_of_order_is_decided_in_this_method": true, "net_moment_μB_per_formula_unit": 0.0, "site_moments_μB": {"Ag": [0.39, -0.39], "O2": [0.08, -0.08]}, "with_spin_orbit": {"sizes_of_spin_moments_μB": {"Ag": 0.39}}, "without_it_on_the_same_k_points": {"sizes_of_spin_moments_μB": {"Ag": 0.39}}, "list_of_orders": [{"order": "the ground state's order (spins opposed in all of the Ag–Ag pairs at 3.71 Å, none at 5.07 Å and all at 6.10 Å)", "energy_meV_per_magnetic_atom": -18.7}, {"order": "spins opposed in all of the Ag–Ag pairs at 3.71 Å, half at 5.07 Å and half at 6.10 Å", "energy_meV_per_magnetic_atom": -17.9}, {"order": "spins opposed in all of the Ag–Ag pairs at 3.71 Å, all at 5.07 Å and none at 6.10 Å", "energy_meV_per_magnetic_atom": -17.7}, {"order": "spins opposed in half of the Ag–Ag pairs at 3.71 Å, none at 5.07 Å and half at 6.10 Å", "energy_meV_per_magnetic_atom": -9.9}, {"order": "parallel spins", "energy_meV_per_magnetic_atom": 0}]}, "ground_state": {"method": "r²SCAN", "program": "dft", "energy_above_hull_meV_per_atom": 95}, "notes_on_the_results": {"notes": ["By their coarse meshes of k-points, the list's energies can be several meV off.", "Spins are opposed in all of the Ag–Ag pairs at 3.71 Å and in none at 5.07 Å. The spins form alternating (1 0 −1) layers, 2.8 Å apart.", "This is the lowest state found from 11 collinear starts. The list's distances and energies, per Ag, are from rougher runs with fewer k-points, on the structure relaxed from parallel spins. With the two compared states relaxed and with the full k-points, this state lies 21 meV per Ag below parallel spins. The list leaves out further states, from −9.2 up.", "Without a U, the gap in r²SCAN of a compound with moments on an open d shell can be several times too narrow."]}}